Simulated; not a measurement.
{"material": "amorphous Mg₀.₉Al₀.₁O₁.₀₅ on monolayer MoS₂", "family": "amorphous insulators on monolayer channels", "design": {"channel": "MoS2", "host": "Mg", "guest": "Al", "share": 0.1, "nitrogen": 0}, "what": "band alignment of amorphous Mg₀.₉Al₀.₁O₁.₀₅ and monolayer MoS₂, as the mean of 16 stacks", "method": "A stack is periodic, with one perfect trigonal prismatic sheet of 12 formula units between the two faces of a film of the insulator. The film was melted and quenched alone by the learned potential PET-MAD, with every mass set to 25 u, and four hydrogens on each face, which extra anions balance (two H₂O in an oxide). Restraints kept it within 21 Å, the anions apart, and each hydrogen on an anion near its face. That potential, with D3's dispersion, laid the sheet on the film and set the stack's height. Then r²SCAN+rVV10 relaxed its atoms for up to about eight steps at Γ, and r²SCAN at one other k-point lined up the sheet and the film's middle by the potentials at their atoms. The insulator's edges are medians over 6 cells of the glass alone, which PET-MAD quenched and r²SCAN relaxed. They are from PBE0 with 1/ε∞ of exact exchange, in one snapshot of PET-MAD's zero-point and 300 K vibrations. The sheet is cut from the 2H crystal, as r²SCAN+rVV10 relaxes that. Its edges are the free sheet's in HSE06, each moved as spin–orbit coupling moves r²SCAN's. The code is our DFT code, but for the crystal, the spin–orbit shifts and the glass's ε∞, which are VASP's. The optical permittivity is from r²SCAN in VASP.", "check_against_measurements": {"summary": "This method failed its check, against 20 barriers for holes by photoemission on MoS₂ and WS₂ of one or more layers. A change of insulator was 1.31 eV off (root mean square), where 0.5 was allowed and predicting no change gives 1.28. The values were 1.0 eV off, and the worst, one each of TiO₂ and ZnO, 2.5 eV. Three changes of channel on silica were 0.95 eV off, against 0.57. Six conduction edges by internal photoemission were from 0.4 eV too low to 1.4 eV too high. These figures are from before hydrogen was tethered to the anions in the melt. The channel's gap, which the barrier for electrons subtracts, is unchecked, as are the density, the permittivity and the bonds.", "properties": {}}, "caveats": ["The barriers rest on the dipoles of the film's faces, which the potential and the assumed amount of hydrogen set, and the standard errors leave that out. The potential feels no long-range field, and nothing keeps a film unpolarised. So a stack's barriers are for the film's middle, between faces whose own can differ by 2 eV. An insulator that is grown on a sheet may meet it quite differently, and its screening of the sheet's gap isn't included.", "A stack has a gap if r²SCAN gives it over 0.3 eV at its one k-point. The others are averaged in, and the mean is unsound if they are the majority.", "By our own rule, a cell is partly crystallised if its cations' strongest Bragg peak is over half a perfect crystal's. Glassy ones have 0.15 to 0.4 of it, and some lie between.", "The hybrid's gaps of these glasses can miss those of real films by about 2 eV either way. Silica's is 9.9 eV against a measured 8.9 (Afanas'ev and Stesmans, 2000).", "The quick quench leaves defects in some films, such as molecules of water, or silicon with under four anions."], "percent_of_stacks_with_a_gap": 100.0, "channel_gap_ev": 2.088, "values": {"electron_barrier_ev": 2.899, "hole_barrier_ev": 0.736, "insulator_gap_ev": 5.724, "density_g_cm3": 2.874, "optical_permittivity": 2.842}, "standard_errors_of_sampling": {"electron_barrier_ev": 0.094, "hole_barrier_ev": 0.102, "insulator_gap_ev": 0.106, "density_g_cm3": 0.03, "optical_permittivity": 0.014}, "standard_deviation_between_stacks_ev": 0.317, "with_the_glass_edges_from": {"r2scan": {"electron_barrier_ev": 2.23, "hole_barrier_ev": -0.989}, "hse06": {"electron_barrier_ev": 2.371, "hole_barrier_ev": -0.154}, "dielectric_dependent_pbe0_at_rest": {"electron_barrier_ev": 2.982, "hole_barrier_ev": 0.903}}, "partly_crystallised_but_counted_with_the_rest": {"stacks": "1 of 16", "cells_of_the_glass": "0 of 6"}, "estimate_for_four_sheets": {"how": "No such stack was calculated. Four free sheets' edges are placed by the potentials at their outermost sheet's atoms, in the monolayer's line-up. They are from a 6×6 k-mesh, which can widen the gap by about 0.1 eV.", "electron_barrier_ev": 2.907, "hole_barrier_ev": 1.276, "channel_gap_ev": 1.541}, "definitions": "The barrier for holes is the channel's valence edge less the insulator's, and that for electrons is the insulator's conduction edge less the channel's. By our own rule, the glass's valence edge passes over one filled level for every 20 anions, which in oxides usually puts it 0.2 to 0.7 eV under the highest, and with nitrogen can put it further. Its conduction edge passes over up to as many empty levels that are spread over fewer than ten atoms.", "run_times": ["r²SCAN and HSE06 on the channel in our DFT code, 2 runs (3 to 12 atoms): 8 to 30 s each on 16 vCPUs (AMD EPYC, Intel Xeon).", "melt, quench and vibrations of the glass with PET-MAD, 6 runs (131 atoms): 1,140 to 2,102 s each on 4 vCPUs (AMD EPYC, Intel Xeon).", "r²SCAN relaxation of the glass in our DFT code, 6 runs (131 atoms): 103 to 447 s each on 16 vCPUs (AMD EPYC, Intel Xeon).", "levels of the glass in our DFT code, once with HSE06 and twice with dielectric-dependent PBE0, 6 runs (131 atoms): 285 to 595 s each on 16 vCPUs (AMD EPYC).", "melt and quench of the film with PET-MAD, 16 runs (166 atoms): 1,147 to 3,192 s each on 4 vCPUs (AMD EPYC, Intel Xeon).", "relaxation of the sheet on the film with PET-MAD and D3, 16 runs (202 atoms): 374 to 704 s each on 4 vCPUs (AMD EPYC, Intel Xeon).", "r²SCAN+rVV10 relaxation of the stack in our DFT code, 16 runs (202 atoms): 73 to 170 s each on 16 vCPUs (AMD EPYC, Intel Xeon)."]}